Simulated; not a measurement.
{"formula": "Cs3Tl3SrBr8", "space_group": "R-3m", "property": "relaxed structure and formation energy", "method": {"name": "r²SCAN+rVV10", "program": "our DFT code"}, "notes": ["A learned potential took the relaxation's first steps, and DFT finished it. No distortion of lower symmetry was looked for, except any that an order of spins or orbitals brings, so the crystal may be unstable against one.", "The values with spin–orbit coupling rest on a further run, with no atom moved. All the others leave it out. In our tests on six compounds, our DFT code and VASP differed by 0.01 eV per atom on average in the coupling's effect on the formation energy.", "The hull is built from a list of measured and predicted phases of these elements, in the same method. Most of those were relaxed by a learned potential and then loosely by DFT, which in a few left the potential's cell as it was.", "Without spin–orbit coupling, which lowers free atoms of Tl, Pb, Bi and Po, the cohesive energy is too high.", "A label such as Br1 counts that element's sites, in the structure's order.", "The formation energy is relative to bcc Cs, hcp Tl, fcc Sr (ferromagnetic in r²SCAN+rVV10, unlike the real metal; the moments lower that metal by about 8 meV per Sr atom) and solid Br₂.", "Our list of phases has no other structure of this formula, so none was compared.", "Without spin–orbit coupling, the gap in r²SCAN+rVV10 of a halide of Tl or Pb is typically about 10% too narrow.", "With spin–orbit coupling a gap in r²SCAN+rVV10 is usually too narrow, so it needn't be nearer the real one than the gap without."], "values": {"formation_energy_eV_per_atom": -1.642, "energy_above_hull_meV_per_atom": 56, "cohesive_energy_eV_per_atom": 3.19, "band_gap_eV": 3.88, "gap_is_direct": false, "least_direct_gap_eV": 4.06, "density_g_per_cm3": 4.46, "volume_Å3_per_atom": 43.14, "magnetic_order": "none", "formation_energy_with_spin_orbit_eV_per_atom": -1.606, "band_gap_with_spin_orbit_eV": 3.65, "least_direct_gap_with_spin_orbit_eV": 3.81, "dimensions_of_bonding": 3, "is_polar": false, "nearest_neighbours_Å": {"Sr–Br": 3.05, "Tl–Br": 3.32, "Cs–Br": 3.56}, "neighbours": {"Cs": "6 Br (2 at 3.56 and 4 at 3.58 Å) [CsBr₆ octahedron, angles 75 to 105°]", "Tl": "6 Br (2 at 3.32 and 4 at 3.34 Å) [TlBr₆ octahedron, angles 80 to 100°]", "Sr": "6 Br at 3.05 Å [SrBr₆ octahedron]", "Br1": "3 Tl at 3.32 Å and 3 Cs at 3.56 Å", "Br2": "1 Sr at 3.05 Å, 2 Tl at 3.34 Å and 2 Cs at 3.58 Å"}, "lowest_mixture_of_other_formulas": [{"formula": "TlBr", "space_group": "Pm-3m", "share_of_atoms": 0.4, "formation_energy_eV_per_atom": -0.954, "structure_is_from": "the Materials Project"}, {"formula": "CsBr", "space_group": "Pm-3m", "share_of_atoms": 0.333, "formation_energy_eV_per_atom": -2.06, "structure_is_from": "the Materials Project"}, {"formula": "CsSr2Br5", "space_group": "P2_1/c", "share_of_atoms": 0.267, "formation_energy_eV_per_atom": -2.363, "structure_is_by_analogy": true}], "energy_above_that_mixture_meV_per_atom": 56}, "structure": {"cell": {"a": 9.469, "c": 25.001}, "sites": [["Cs", "9d", 0.5, 0, 0.5], ["Tl", "9e", 0.5, 0, 0], ["Sr", "3a", 0, 0, 0], ["Br", "6c", 0, 0, 0.2578], ["Br", "18h", 0.153, 0.847, 0.0695]], "relaxed_in": "r²SCAN+rVV10", "before_relaxation": {"source": "a calculated one from the Alexandria database", "space_group": "R-3m", "cell": {"a": 9.746, "c": 25.207}, "sites": [["Cs", "9d", 0.5, 0, 0.5], ["Tl", "9e", 0.5, 0, 0], ["Sr", "3a", 0, 0, 0], ["Br", "6c", 0, 0, 0.2573], ["Br", "18h", 0.1511, 0.8489, 0.069]]}}, "notes_on_the_results": {"notes": ["Through its 6 Br, Tl shares edges with 4 Tl and 2 Sr. Through its 6 Br, Sr shares edges with 6 Tl. That count leaves out Cs.", "No moments survive from a start with parallel spins.", "The band gap is indirect, from the zone-boundary point k = (0.5, 0, 0.5) to the zone-boundary point k = (0, 0, 1.5). The least direct gap lies at the zone-boundary point k = (0, 0, 1.5). Here k is in the reciprocal axes of the conventional cell."], "on_the_method": {"known_error": "On compounds with a large volume per atom in our tests, it missed measured formation enthalpies by 0.06 eV per atom and volumes by 1.7% on average. Its competing phases and elements may have used any of our builds. Put on one zero, their energies agreed within 0.13 meV per atom in nine of ten, but about one magnetic run in fifty ended in another state."}}, "run_times": {"relaxation_and_ground_state": ["The learned potential PET-MAD, first guess at the structure, which DFT may not use (15 atoms): 13 s on 4 vCPUs (AMD EPYC).", "Our DFT code, r²SCAN+rVV10 single point, 2 runs (15 atoms, 16 k-points): 13 s (spin-polarised) and 13 s on 4 vCPUs.", "Our DFT code, r²SCAN+rVV10 relaxation, 2 runs (15 atoms): 10 s (16 k-points, 6 steps) and 10 s (4×4×4 k-mesh, 2 steps) on 16 vCPUs (Intel Xeon).", "Our DFT code, r²SCAN+rVV10 single point with band energies, 2 runs (15 atoms, 16 k-points): 6 s (bands at 15 k-points) and 9 s (bands at 26 k-points) on 16 vCPUs (Intel Xeon).", "Our DFT code, r²SCAN+rVV10+SOC single point with band energies, 2 runs (15 atoms, 16 k-points): 18 s (bands at 9 k-points) and 18 s (with a search for the band edges over many further k-points) on 16 vCPUs (Intel Xeon).", "Together these used 22 vCPU-minutes."]}}